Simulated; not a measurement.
{"formula": "Sr6SbP3", "space_group": "P2_1/m", "property": "electronic permittivity and Born charges", "method": {"name": "HSE06 perturbation theory, with the ions held, on the structure from r²SCAN+rVV10", "program": "dft", "known_error": "In our tests of HSE06 on 19 crystals without moments, the electronic permittivity was typically 2% from the measured one, and at worst 35% too low."}, "notes": ["The indices and the reflectance, at normal incidence, hold well below the gap and above the vibrations, and the polarisability is by Clausius and Mossotti's relation. A single permittivity is a mean over directions, and the single index and the reflectance follow from the mean electronic permittivity. The principal indices are listed lowest first, and the birefringence is their spread.", "Tensors have x along a and y in the plane of a and b, and a Born tensor is that of the atom at its site's listed position, with a row for each direction of the field. An element's sites are numbered in the structure's order.", "The structure's stability wasn't tested in HSE06.", "The values leave out spin–orbit coupling.", "The remaining notes are on the crystal's structure and ground state.", "Without spin–orbit coupling, a narrow gap in r²SCAN+rVV10 of a compound of Sb, Te, Hg or Tl can be too wide as well as too narrow."], "caution": "Some of these results are doubtful; see the notes after them.", "values": {"electronic_permittivity": 6.51, "refractive_index": 2.55, "principal_refractive_indices": [2.531, 2.543, 2.577], "birefringence": 0.045, "reflectance_below_the_gap": 0.191, "electronic_polarisability_Å3_per_formula_unit": 52.5, "electronic_permittivity_tensor": [[6.46, 0, 0.02], [0, 6.64, 0], [0.02, 0, 6.41]], "born_charges_e": [{"site": "Sr1", "mean": 1.94, "tensor": [[2.07, 0, -0.22], [0, 1.89, 0], [-0.15, 0, 1.85]]}, {"site": "Sr2", "mean": 1.91, "tensor": [[2.11, 0, 0.12], [0, 1.79, 0], [0.02, 0, 1.84]]}, {"site": "Sr3", "mean": 2.18, "tensor": [[1.95, 0, 0.22], [0, 2.43, 0], [0.18, 0, 2.17]]}, {"site": "Sr4", "mean": 2.17, "tensor": [[1.6, 0, -0.21], [0, 2.43, 0], [-0.11, 0, 2.47]]}, {"site": "Sr5", "mean": 1.99, "tensor": [[2.12, 0, -0.22], [0, 1.69, 0], [-0.14, 0, 2.16]]}, {"site": "Sr6", "mean": 2.17, "tensor": [[2.3, 0, 0.28], [0, 2.49, 0], [0.17, 0, 1.73]]}, {"site": "Sb", "mean": -3.08, "tensor": [[-2.88, 0, 0.14], [0, -3.35, 0], [0.24, 0, -3.01]]}, {"site": "P1", "mean": -3.06, "tensor": [[-2.79, 0, -0.22], [0, -3.2, 0], [-0.18, 0, -3.2]]}, {"site": "P2", "mean": -3.13, "tensor": [[-3.18, 0, 0.12], [0, -3.16, 0], [0.06, 0, -3.05]]}, {"site": "P3", "mean": -3.09, "tensor": [[-3.29, 0, -0.02], [0, -3.02, 0], [-0.09, 0, -2.98]]}]}, "structure": {"cell": {"a": 12.219, "b": 4.603, "c": 12.625, "beta": 106.86}, "sites": [["Sr", "2e", 0.0344, 0.25, 0.399], ["Sr", "2e", 0.099, 0.25, 0.941], ["Sr", "2e", 0.3787, 0.25, 0.5472], ["Sr", "2e", 0.5776, 0.25, 0.9104], ["Sr", "2e", 0.7015, 0.25, 0.2364], ["Sr", "2e", 0.7786, 0.25, 0.7253], ["Sb", "2e", 0.4396, 0.25, 0.3001], ["P", "2e", 0.0498, 0.25, 0.1693], ["P", "2e", 0.335, 0.25, 0.9165], ["P", "2e", 0.817, 0.25, 0.4886]], "relaxed_in": "r²SCAN+rVV10", "starting_structure": "a guess, made by putting other elements into another crystal's structure, and relaxing or resizing it with learned potentials"}, "ground_state": {"method": "r²SCAN+rVV10", "program": "dft", "energy_above_hull_meV_per_atom": 2, "magnetic_order": "none"}, "notes_on_the_results": {"notes": ["Those differ slightly, which adds to the error of any difference between the runs, and can by itself fail a check.", "The field's k-mesh was a little too coarse. So HSE06's response is corrected by two thirds of the change that r²SCAN shows from that mesh to a converged one, since HSE06's electronic permittivity changed by about that share in our tests. Uncorrected, the mean electronic permittivity is 6.39.", "Where the gap without exact exchange is narrow or closed, as it is here, HSE06's electronic permittivity can be far off."]}, "run_times": {"this_property": ["HSE06 single point (20 atoms, 16 k-points): 75 s on 16 vCPUs (Intel Xeon).", "HSE06 DFPT permittivity and Born charges with their ground state (20 atoms, 16 k-points): 25 min on 32 vCPUs (AMD EPYC).", "r²SCAN DFPT permittivity and Born charges with their ground state (20 atoms, 16 k-points): 2.2 min on 16 vCPUs (AMD EPYC).", "r²SCAN DFPT permittivity and Born charges with their ground state (20 atoms, 40 k-points, 180-point k-mesh for the density and further k-points of its own for the field's response): 5.5 min on 16 vCPUs (Intel Xeon).", "Together these used 16 vCPU-hours."]}}